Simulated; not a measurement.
{"formula": "NiPd3Ge4", "space_group": "Pm", "property": "Bader charges", "method": {"name": "r²SCAN, with Bader's analysis of the density", "program": "our DFT code", "known_error": "In our tests on over 100 crystals, our DFT code's and VASP's mean charges of an element differed by 0.01 e in the median, and by about 0.3 e at most, in perchlorates, where our DFT code's match a calculation with all the electrons."}, "notes": ["Sites are numbered by element in the order of the structure's list, and are given only where an element's atoms differ by 0.05 e or more.", "A Bader charge is not an oxidation state: in a salt it's usually smaller, and in an alloy it also counts how the atoms share the space.", "Our own script averages the atoms' charges, and gives any maximum of the density on a bond between two like atoms of a non-metal or metalloid to those atoms.", "Electrons between the atoms, as in an electride, count as an atom's unless the density has a maximum there."], "values": {"mean_charges_e": {"Ni": -0.1, "Pd": -0.38, "Ge": 0.31}, "charges_of_unlike_sites_e": {"Pd1": -0.41, "Pd2": -0.4, "Pd3": -0.34, "Ge1": 0.34, "Ge2": 0.33, "Ge3": 0.26, "Ge4": 0.32}, "mean_basin_volumes_Å3": {"Ni": 12.4, "Pd": 16.9, "Ge": 15.2}}, "structure": {"cell": {"a": 5.67, "b": 3.536, "c": 6.165, "beta": 90.06}, "sites": [["Ni", "1a", 0, 0, 0], ["Pd", "1a", 0.4974, 0, 0.1125], ["Pd", "1b", 0.0079, 0.5, 0.6177], ["Pd", "1b", 0.5036, 0.5, 0.4974], ["Ge", "1a", 0.3117, 0, 0.7348], ["Ge", "1a", 0.8244, 0, 0.3753], ["Ge", "1b", 0.1779, 0.5, 0.2132], ["Ge", "1b", 0.7051, 0.5, 0.8952]], "relaxed_in": "r²SCAN", "starting_structure": "a calculated one from the Open Quantum Materials Database"}, "ground_state": {"method": "r²SCAN", "program": "our DFT code", "energy_above_hull_meV_per_atom": 17, "magnetic_order": "none"}, "run_times": {"this_property": ["Our DFT code, r²SCAN single point with Bader charges (8 atoms, 672 k-points): 24 s on 16 vCPUs (AMD EPYC)."]}}